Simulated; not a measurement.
{"formula": "Sr3AlAs3", "space_group": "Cmce", "property": "orbital make-up of the electronic states", "method": {"name": "r²SCAN+rVV10, with Löwdin's projections of the states", "program": "our DFT code", "known_error": "In our tests on 61 crystals, our DFT code and VASP agreed within 0.05 eV on a centre and 1 point on a share nine times in ten, but another choice of orbitals often changes a share by 10 to 60% of itself, and typically moves a centre by 0.1 eV, or by 0.3 for an early metal's d and 0.7 for a metal's p."}, "notes": ["Our DFT code projects the states on free atoms' orbitals, made orthogonal by Löwdin's method, and our own script averages over energy, so counts and shares are approximate.", "A shell's centre is the mean energy of the middle 80% of its filled states, over all its element's atoms, and its marks are the means around their 10% and 90% points. Its count includes its share of the bonds, so a formally empty shell has one too.", "Energies are from the valence-band top, and states are counted down to −17 eV. A shell may have gaps between its marks, so its centre is a mean and needn't be a level. Weight in a distant band can pull a mark far out, and the centre too.", "The shares of the highest filled and the lowest empty state are means over any states that are degenerate with them. Those within 0.3 eV can differ, since a flatter band nearby can outweigh that state.", "The rest of the states lies in shells that aren't named, such as most elements' outer s, or in no orbital, as between the atoms. Most metals' empty p shells aren't projected on, so their neighbours' counts and shares take in part of that weight.", "The empty d shell of Sr is projected on for the shares, and not for the counts.", "The d shell of Sr is wide enough to take in part of the neighbours' states, so its weight in the filled states can be too high.", "The remaining notes are on the crystal's structure and ground state.", "The gap in r²SCAN+rVV10 is typically 20 to 30% too narrow, by our tests."], "caution": "The crystal's structure or ground state is in some doubt; see the notes after the results.", "structure": {"cell": {"a": 19.129, "b": 6.564, "c": 12.688}, "sites": [["Sr", "8f", 0, 0.174, 0.1512], ["Sr", "16g", 0.1769, 0.1877, 0.8687], ["Al", "8d", 0.4153, 0, 0], ["As", "8f", 0, 0.2096, 0.3976], ["As", "16g", 0.1586, 0.2042, 0.6201]], "relaxed_in": "r²SCAN+rVV10", "starting_structure": "a measured one from the Crystallography Open Database"}, "values": {"filled_shells": {"Al 3p": {"electrons_per_atom": 2.0, "centre_eV": null, "lower_mark_eV": null, "upper_mark_eV": -1.7}, "As 4s": {"electrons_per_atom": 1.7, "centre_eV": -9.71, "lower_mark_eV": -10.7, "upper_mark_eV": -6.9}, "As 4p": {"electrons_per_atom": 4.6, "centre_eV": -1.42, "lower_mark_eV": -3.5, "upper_mark_eV": -0.3}}, "shares_within_0.3_eV_of_the_valence_band_top_percent": {"As 4p": 83, "Sr 4d": 13, "the rest": 3}, "shares_within_0.3_eV_of_the_conduction_band_bottom_percent": {"Sr 4d": 77, "As 4p": 9, "Al 3p": 2, "As 4s": 1, "the rest": 11}, "shares_of_the_highest_filled_state_percent": {"As 4p": 87, "Sr 4d": 8, "As 4s": 1, "Al 3p": 1, "the rest": 4}, "shares_of_the_lowest_empty_state_percent": {"Sr 4d": 79, "As 4p": 8, "As 4s": 1, "the rest": 12}}, "ground_state": {"method": "r²SCAN+rVV10", "program": "our DFT code", "energy_above_hull_meV_per_atom": 0, "magnetic_order": "none"}, "notes_on_the_results": {"notes": ["Part of Al 3p lies far down, among the s bands, which pull its lower mark down to −10.0 eV, and can pull its centre too, which comes out at −4.71 eV, so neither is given as a value.", "The remaining notes are on the crystal's structure and ground state.", "Learned potentials relaxed some other structures of this formula and put them higher, and DFT didn't calculate them, so one may still be lower."]}, "run_times": {"this_property": ["Our DFT code, r²SCAN+rVV10 single point with density of states, 2 runs (28 atoms, 48 k-points, 405-point k-mesh for the density of states): 1.7 min each on 16 vCPUs (AMD EPYC).", "Of these, the runs added for the analysis of the shells (methods run: r²SCAN+rVV10) used 27 vCPU-minutes.", "Of these, the runs added for the analysis of the band edges (methods run: r²SCAN+rVV10) used 28 vCPU-minutes.", "A calculation may also rest on runs that weren't added for it."]}}